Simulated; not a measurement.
{"material": "amorphous Ni₈₂B₆P₆Si₆", "nominal_atomic_percent": {"B": 6.0, "Ni": 82.0, "P": 6.0, "Si": 6.0}, "how_its_cells_were_made": "The learned potential PET-MAD-S 1.6 cooled 6 melts of about 100 atoms (starting temperature 2400 to 2600 K) at 67 to 71 K/ps, with its pressure corrected to DFT's, to 45% of their starting temperature, and then to 300 K in a few ps. VASP, in r²SCAN at one k-point, with collinear spin from a ferromagnetic start, then relaxed each glass's atoms and volume at 0 K. So fast a quench leaves more disorder than a real glass has, and the composition may really crystallise or unmix.", "cell": "Number 1 of 6. One cell's values scatter about the glass's.", "atoms_in_the_cell": {"B": 6, "Ni": 82, "P": 6, "Si": 6}, "structure": {"method": "A learned potential's quench, relaxed in r²SCAN by VASP.", "cubic_cell_side_angstrom": 10.143, "positions_angstrom": {"B": [[0.86, 2.27, 7.4], [5.57, 7.6, 9.33], [7.37, 3.18, 8.07], [9.11, 3.31, 5.22], [4.74, 1.02, 7.68], [7.51, 1.02, 2.43]], "Ni": [[9.33, 1.61, 1.6], [9.48, 8.18, 9.64], [9.73, 9.33, 5.67], [8.18, 9.39, 1.42], [4.24, 7.78, 7.91], [2.54, 6.13, 8.36], [6.11, 7.78, 1.14], [2.97, 2.0, 8.08], [8.48, 7.02, 1.35], [2.1, 5.17, 0.32], [7.32, 3.82, 4.45], [0.37, 5.88, 1.97], [0.65, 7.94, 7.71], [1.14, 2.19, 3.79], [6.53, 9.36, 9.49], [2.51, 7.13, 6.08], [4.81, 1.23, 9.62], [0.75, 5.56, 7.0], [6.14, 1.85, 3.71], [1.39, 7.95, 3.87], [0.1, 10.02, 3.15], [9.11, 1.17, 7.75], [6.6, 5.4, 0.94], [1.3, 3.84, 8.61], [5.58, 4.44, 3.03], [0.64, 1.71, 9.42], [2.84, 2.01, 5.64], [5.02, 7.7, 5.5], [2.06, 4.17, 2.47], [1.71, 0.05, 4.91], [1.26, 0.27, 7.37], [1.61, 1.41, 1.78], [4.01, 6.67, 0.14], [4.92, 3.7, 5.21], [2.64, 6.64, 2.21], [5.87, 9.46, 7.09], [3.52, 9.85, 6.62], [5.86, 10.03, 2.11], [2.45, 0.31, 9.78], [3.88, 5.89, 4.24], [2.88, 2.69, 0.36], [7.51, 3.19, 2.04], [7.9, 5.53, 3.03], [9.27, 3.68, 7.32], [6.69, 7.59, 3.4], [6.21, 3.36, 9.78], [2.92, 4.21, 6.81], [5.21, 3.13, 7.57], [8.79, 6.56, 7.45], [4.25, 9.01, 0.13], [7.46, 7.11, 9.42], [0.51, 3.49, 0.86], [7.5, 2.39, 6.19], [0.88, 3.63, 5.73], [5.54, 5.51, 8.86], [7.71, 7.87, 5.55], [3.87, 0.42, 3.82], [2.34, 9.18, 1.97], [8.65, 1.83, 3.9], [0.38, 9.9, 0.65], [7.92, 4.91, 8.99], [5.31, 2.36, 1.56], [1.67, 7.64, 0.06], [4.69, 5.65, 6.66], [5.85, 9.63, 4.61], [8.65, 2.78, 9.65], [4.39, 8.28, 2.91], [8.26, 8.97, 7.74], [0.0, 5.82, 9.42], [3.7, 2.64, 3.16], [7.99, 9.7, 3.8], [6.74, 1.28, 8.19], [4.3, 4.44, 1.03], [6.47, 7.11, 7.35], [10.09, 1.51, 5.72], [5.26, 1.38, 5.86], [1.27, 5.6, 4.33], [6.98, 4.75, 6.78], [7.13, 1.26, 0.5], [8.96, 5.36, 5.27], [9.16, 7.54, 3.63], [9.7, 3.92, 3.25]], "P": [[4.84, 6.28, 2.17], [8.71, 0.16, 9.58], [2.46, 8.8, 8.42], [0.27, 8.1, 1.86], [3.25, 8.65, 4.69], [2.76, 3.98, 4.57]], "Si": [[6.33, 5.86, 4.9], [3.69, 4.16, 8.97], [8.8, 4.72, 0.96], [3.78, 0.72, 1.52], [7.68, 0.2, 5.97], [0.1, 7.19, 5.62]]}}, "density": {"method": "The volume that VASP's r²SCAN gave after the learned potential's quench.", "known_error": "Against 31 measured amorphous metals it was 3% high on average, and its root-mean-square error in a change was 9%.", "g_per_cm3": 8.33}}